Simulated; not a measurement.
{"formula": "RbK2MnBr6", "space_group": "P2_1/c", "property": "orbital make-up of the electronic states", "method": {"name": "r²SCAN+U+rVV10 (U = 1.7 eV on Mn), with Löwdin's projections of the states", "program": "our DFT code", "known_error": "In our tests on eleven compounds of Cr to Ni, VASP's U, which acts on other orbitals than our DFT code's, gave the d states 1 to 9 points more of the valence edge, in one made the lowest empty state another band's, and moved the d states' centre up by up to 0.4 eV and the anion's p down by up to 0.6 in the five where those were compared, while another choice of orbitals often changes a share by 10 to 60% of itself."}, "notes": ["Our DFT code projects the states on free atoms' orbitals, made orthogonal by Löwdin's method, and our own script averages over energy, so counts and shares are approximate.", "A shell's centre is the mean energy of the middle 80% of its filled states, over all its element's atoms, and its marks are the means around their 10% and 90% points. Its count includes its share of the bonds, so a formally empty shell has one too.", "Energies are from the valence-band top, and states are counted down to −12 eV, or −17 for Rb 4p, K 3p and Br 4p. A shell may have gaps between its marks, so its centre is a mean and needn't be a level. Weight in a distant band can pull a mark far out, and the centre too.", "The U lowers the filled states of the shell that it acts on and raises the empty ones, so these figures depend on its size.", "The shares of the highest filled and the lowest empty state are means over any states that are degenerate with them. Those within 0.3 eV can differ, since a flatter band nearby can outweigh that state.", "The rest of the states lies in shells that aren't named, such as most elements' outer s, or in no orbital, as between the atoms. Most metals' empty p shells aren't projected on, so their neighbours' counts and shares take in part of that weight.", "These states are calculated without spin–orbit coupling, which would split Br 4p and Rb 4p.", "The remaining notes are on the crystal's structure and ground state.", "In our tests on five chlorides and bromides, the gap in r²SCAN with a U was up to 1.5 eV too narrow.", "r²SCAN+U+rVV10 can choose the wrong magnetic order, or give one to a crystal that really has none."], "caution": "The crystal's structure or ground state is in some doubt; see the notes after the results.", "structure": {"cell": {"a": 7.457, "b": 8.423, "c": 12.396, "beta": 121.62}, "sites": [["Rb", "2a", 0, 0, 0], ["K", "4e", 0.1994, 0.0877, 0.7424], ["Mn", "2d", 0.5, 0, 0.5], ["Br", "4e", 0.1804, 0.1548, 0.4585], ["Br", "4e", 0.2598, 0.7275, 0.4066], ["Br", "4e", 0.4302, 0.0707, 0.2864]], "relaxed_in": "r²SCAN+U+rVV10 (U = 1.7 eV on Mn)", "starting_structure": "a calculated one from the Alexandria database"}, "values": {"filled_shells": {"Rb 4p": {"electrons_per_atom": 6.0, "centre_eV": -9.59, "lower_mark_eV": -9.7, "upper_mark_eV": -9.5}, "K 3p": {"electrons_per_atom": 6.0, "centre_eV": -12.16, "lower_mark_eV": -12.2, "upper_mark_eV": -12.1}, "Mn 3d": {"electrons_per_atom": 5.1, "centre_eV": -3.83, "lower_mark_eV": -4.5, "upper_mark_eV": -1.7}, "Br 4p": {"electrons_per_atom": 5.6, "centre_eV": -1.45, "lower_mark_eV": -3.0, "upper_mark_eV": -0.4}}, "shares_within_0.3_eV_of_the_valence_band_top_percent": {"Br 4p": 90, "Mn 3d": 8, "the rest": 2}, "shares_within_0.3_eV_of_the_conduction_band_bottom_percent": {"Br 4p": 69, "Mn 3d": 28, "the rest": 3}, "shares_of_the_highest_filled_state_percent": {"Br 4p": 83, "Mn 3d": 15, "the rest": 2}, "shares_of_the_lowest_empty_state_percent": {"Br 4p": 68, "Mn 3d": 28, "the rest": 4}, "other_spins_edge_below_the_valence_band_top_eV": 0.24, "other_spins_edge_above_the_conduction_band_bottom_eV": 2.93, "top_and_bottom_have_opposite_spins": false}, "ground_state": {"method": "r²SCAN+U+rVV10", "program": "our DFT code", "energy_above_hull_meV_per_atom": 70, "magnetic_order": "ferromagnetic", "kind_of_order_is_decided_in_this_method": false}, "notes_on_the_results": {"notes": ["The highest energy at which Rb 4p holds most of the states is −9.52 eV, and the next band begins 5.00 eV above that. The highest energy at which K 3p holds most of the states is −12.02 eV, and the next band begins 2.35 eV above that.", "The remaining notes are on the crystal's structure and ground state.", "The magnetic order is undecided, since the lowest states are too close to rank with confidence. The spins lie 7.5 Å or more apart and hardly couple, so they would be paramagnetic at all but the lowest temperatures.", "The gap depends on the order: in r²SCAN+U+rVV10 and on the same k-points, another state, with opposed spins and no net moment, has a gap that is 0.08 eV wider.", "The electrons with a U may settle in several states, and this is the lowest that a search found in this cell."]}, "run_times": {"this_property": ["Our DFT code, r²SCAN+U+rVV10 single point with density of states (20 atoms, 48 k-points, 336-point k-mesh for the density of states, spin-polarised): 4.8 min on 16 vCPUs (Intel Xeon)."]}}